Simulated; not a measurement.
{"formula": "MnFe", "space_group": "P-3m1", "property": "optical response and colour of a metal", "method": {"name": "r²SCAN", "program": "dft", "known_error": "In our tests on 21 metals, its reflectance near 633 nm missed the measured one by 4 percentage points in the median, but by 19 to 28 in copper, TiN and AuAl₂, and in an earlier test by 38 in VN."}, "notes": ["The spectrum is that of independent particles, without local fields or spin–orbit coupling. The free electrons' damping isn't calculated, but taken as 0.1 eV. The transitions between bands are smeared by 0.1 eV, and their lifetimes, which would smooth peaks and dips, are left out.", "A reflectance is a flat surface's at normal incidence, and the colour is that of its mirror reflection in daylight. They and ε are means over polarisations. The film is free-standing and has that mean ε, and the sunlight is AM1.5G. The sphere is far smaller than the wavelength, and a value for a range is a mean over photon energy. The dip is the lowest clear local minimum from 390 to 750 nm, and its place is only rough.", "These are the figures of the magnetic order that is given, and can change much with that order. The plasma energy and colour can be far off if the moments are false.", "The lowest plasmon is taken as the first energy at which ε₁ rises through zero with an ε₂ under 2, or under 5 if that zero is sharp. The strongest peak of energy loss can lie far higher. Over 8 eV ε₁ often grazes zero, so the plasmon can be many eV wide, and another zero could have counted. Its energy hasn't been tested against measurement.", "The remaining notes are on the crystal's structure and ground state.", "r²SCAN puts the magnetic metals Cr, Fe and Co too low in energy beside many of their compounds, so one that has been made can seem unstable, most of all where that element is among its competing phases.", "r²SCAN can give a metal moments that are too large, or that the real one lacks, and can choose the wrong order.", "r²SCAN's large moments on Mn made several metals' volumes over 5% too large in our tests."], "caution": "The crystal's structure or ground state is in some doubt; see the notes after the results.", "structure": {"cell": {"a": 2.689, "c": 8.54}, "sites": [["Mn", "2d", "1/3", "2/3", 0.1275], ["Fe", "2d", "1/3", "2/3", 0.624]], "relaxed_in": "r²SCAN", "starting_structure": "a calculated one from the Alexandria database"}, "values": {"unscreened_plasma_energy_of_free_electrons_eV": 3.51, "least_unscreened_plasma_energy_over_polarisations_eV": 2.54, "polarisation_of_plasmon_and_onset": "across c", "lowest_plasmon_eV": 9.27, "interband_onset_eV": null, "reflectance_percent": {"450 nm": 54, "550 nm": 56, "633 nm": 58, "650 nm": 58}, "permittivity_at_633_nm": {"ε1": -2.5, "ε2": 22}, "dip_in_reflectance": {"wavelength_nm": 460, "reflectance_percent": 53}, "interband_ε2": {"0.5 eV": 109, "0.75 eV": 59, "1 eV": 41, "1.25 eV": 31, "1.5 eV": 23, "2 eV": 21, "3 eV": 15, "5 eV": 5.8}, "plasmonic_quality_−ε1/ε2_at_633_nm": 0.11, "colour_CIELAB": {"L*": 80, "a*": 1, "b*": 2, "C*": 2}, "sunlight_absorbed_by_an_opaque_piece_percent": 38, "daylight_through_a_10_nm_film_percent": 23, "width_of_hyperbolic_range_eV": 0.0, "absorption_of_a_small_sphere_in_water_um2_per_um3": {"400 to 700 nm": 15, "700 to 1350 nm": 5.3}, "mean_interband_ε2_from_800_to_2500_nm": 47}, "ground_state": {"method": "r²SCAN", "program": "dft", "energy_above_hull_meV_per_atom": 181, "magnetic_order": "antiferromagnetic"}, "notes_on_the_results": {"notes": ["The free electrons' plasma energy is 3.51 eV (3.9 across c and 2.5 along c). The plasmon is given for light polarised across c, where the crystal conducts best. That polarisation's ε₁ first rises through zero at 1.70 eV, but with an ε₂ of 19 that is too damped to count as a plasmon. The lowest zero that is sharp, or has little loss, is the plasmon at 9.27 eV.", "For light polarised across c, the ε₂ of the transitions between bands is already over 1 at 0.3 eV, the lowest energy that is looked at, so no onset is given. A clear window, in which it stays under 1 just above the plasmon, is looked for only where the plasmon lies under 5 eV.", "At 633 nm, depending on the polarisation, it reflects 57% across c and 60% along c, a contrast of 3 points.", "The absorption of a small sphere of it in water has no strong, clear peak between 0.5 and 5 eV, but rises to 92 μm² per μm³ by 5 eV. The sphere's plasmon needs ε₁ near −3.5 and a small ε₂.", "From 0.3 eV, the lowest energy that is looked at, to 0.62 eV, ε₁ is negative for one polarisation and positive for another, and that is the widest of several such stretches. But to count as hyperbolic it has to be larger in size than ε₂ in both, and no such range is 0.05 eV wide. Within that stretch it comes nearest at 0.30 eV, where ε is −124 + 214i across c and 33 + 166i along c.", "The remaining notes are on the crystal's structure and ground state.", "Another structure of this formula, one from the Materials Project in space group P4/mmm, lies 66 meV per atom below the crystal."]}, "run_times": {"this_property": ["r²SCAN single point with independent-particle optics (8 atoms, 900 k-points, 137 bands, k·p interpolation between the k-points, spin-polarised): 3.4 min on 4 vCPUs (AMD EPYC)."]}}